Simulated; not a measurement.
{"step": "O–H → H on another O, sought towards the channel's middle, in a cell of charge +1", "site": "one of the stack's own O atoms", "place": "2.4 Å into the amorphous In₂O₃ from interface 1, amorphous In₂O₃ under amorphous HfO₂", "stack": "amorphous HfO₂ on amorphous In₂O₃", "series": ["a proton's hop in amorphous In₂O₃, towards the channel's middle, in a stack of amorphous HfO₂ on amorphous In₂O₃, by its depth at interface 1, amorphous In₂O₃ under amorphous HfO₂"], "model": "The clean cell has 250 atoms and is 11.0 × 11.0 Å in the plane. It repeats 14 Å of amorphous In₂O₃ and 12 Å of amorphous HfO₂, with no vacuum. The periodic stack has 14 Å of amorphous In₂O₃ and 12 Å of amorphous HfO₂, with two abrupt interfaces and no hydrogen. Both glasses were melted and quenched together, with walls to keep their cations from mixing, on the learned potential NEP89, and then annealed on the learned potential PET-MAD, while a restraint kept the layers from polarising along the normal. This one was chosen from 8 that r²SCAN relaxed, by their energies, gaps, built-in fields and odd coordinations. r²SCAN aged it by keeping whichever of 420 local disturbances lowered it without ordering the glass further, and relaxed its atoms and its period at a fixed area. It is one model of many possible local structures.", "method": "Plane-wave PAW DFT in our DFT code, with waves that fade out about a cutoff of 510 eV and end at 561, the one k-point (¼, ¼, ¼) and 0.01 eV of Gaussian smearing. A model of springs sketched routes for this step, with its possible partners and the sides from which they meet. A learned potential followed those, and proposed 2 routes. The meta-GGA r²SCAN took a single point at each one's top, and relaxed the ends of each, with all atoms free in a fixed lattice. It ran a climbing-image nudged elastic band of five inner images on 1 of them. The screened hybrid HSE06 then relaxed that route's ends and band again. The values in the double range-separated hybrid HISS are single points on HSE06's structures. A charge's periodic images are removed by this study's own solution of Komsa and Pasquarello's model for layered dielectrics. A band edge is the bulk's in the same functional, lined up by the potential in its layer. Every functional's start, top and end were solved with a search for lower electronic states. This is one step at one site of one model, and another mechanism can be lower. The energies have no vibrations, tunnelling or temperature.", "known_errors": "Against 10 measured activation energies of H₂'s reaction with dangling bonds and of the H's loss, with zero-point terms, HSE06 was 0.35 eV off on average (16% of their size). That missed our marks, but beat predicting no change between like cases. The others' mean misses were: HISS 0.36 eV (17%), r²SCAN 0.39 eV (18%). At the Si and Ge of a channel, its barriers counted from H₂ in the gas were on average 0.33 eV too low (21%), and its energies to free an H atom 0.48 eV too high (18%). Some of the measured barriers count from H₂ dissolved in the oxide, which could move that first error by 0.1 eV (6%) either way. Those are all in Si, SiGe, SiC or SiO₂, and no other material's, passivant's or step's energy was checked. In 162 cases drawn at random, a wider search from another seed found a top over 0.1 eV lower in r²SCAN for 11, by up to 1.05 eV (65% of its barrier). In 124 cases, VASP's r²SCAN barrier on the same structures differed by 0.01 eV on average (0.9%).", "notes": ["The two paths differ in whether In38–O126, In2–O216 and In8–O239 change, so some of the functionals' spread may come from that."], "conventions": "The reaction energy is the end's less the start's. Each is this route's own local minimum, with the reactants or the products side by side, and their lowest form can lie well under it. Atoms keep their numbers in the clean stack, but for added ones and the site's own H, which follow those, and z runs across the layers. Each near atom is given in one periodic image, so a bond may cross the cell's edge. An IAO charge is an atom's charge in our DFT code's intrinsic atomic orbitals. This thin cell's gap is wider than the bulk's, so it can hold a carrier on atoms that it would leave in a thick layer.", "bonds_in_HSE06": {"broken": ["In12–H251", "In15–O111", "In38–O126", "O130–H251"], "formed": ["In2–O216", "In8–O239", "O111–H251"]}, "barrier_eV": {"HSE06": 0.32, "HISS": 0.42, "r²SCAN": 0.27}, "reverse_barrier_eV": {"HSE06": 1.56, "HISS": 1.73, "r²SCAN": 1.49}, "reaction_energy_eV": {"HSE06": -1.24, "HISS": -1.31, "r²SCAN": -1.22}, "agreement_of_the_functionals": {"spread_of_the_barrier": "0.15 eV, or 47% of HSE06's barrier", "all_give_the_reaction_energy_one_sign": true}, "paths": {"HSE06": {"distance_along_it_angstrom": [0.0, 0.71, 1.24, 1.87, 2.45, 3.0, 3.54], "uncorrected_energy_eV": [0.0, 0.33, -0.11, -0.59, -0.98, -1.18, -1.23], "lengths_angstrom": {"In2–O216": [2.83, 2.82, 2.81, 2.81, 2.8, 2.61, 2.42], "In8–O239": [2.59, 2.49, 2.47, 2.44, 2.4, 2.34, 2.29], "In12–H251": [2.11, 2.05, 2.15, 2.33, 2.41, 2.42, 2.45], "In15–O111": [2.36, 2.46, 2.5, 2.59, 2.81, 3.03, 3.2], "In38–O126": [2.37, 2.45, 2.48, 2.51, 2.54, 2.65, 2.76], "O111–H251": [1.83, 1.22, 0.98, 0.96, 0.97, 0.97, 0.97], "O130–H251": [0.98, 1.25, 1.88, 2.45, 2.88, 3.13, 3.31]}}, "r²SCAN": {"distance_along_it_angstrom": [0.0, 0.68, 1.18, 1.65, 2.17, 2.7, 3.24], "uncorrected_energy_eV": [0.0, 0.27, -0.12, -0.46, -0.86, -1.14, -1.22], "lengths_angstrom": {"In12–H251": [2.11, 2.05, 2.14, 2.28, 2.38, 2.42, 2.44], "In15–O111": [2.36, 2.46, 2.5, 2.55, 2.7, 2.94, 3.19], "O111–H251": [1.82, 1.23, 0.98, 0.97, 0.97, 0.97, 0.98], "O130–H251": [0.99, 1.25, 1.84, 2.27, 2.7, 3.03, 3.27]}}}, "hydrogen's_vibrations_in_r²SCAN": {"moving_atoms_with_all_others_held": ["H251"], "harmonic_modes_per_cm": {"start": [692, 1417, 3111], "top": ["1134i", 1128, 1718], "end": [810, 874, 3436]}, "zero_point_energy_to_add_eV": {"barrier": {"H": -0.147, "D": -0.104}, "reverse_barrier": {"H": -0.141, "D": -0.1}, "reaction_energy": {"H": -0.006, "D": -0.004}}}, "rates": {"about": "Estimates as (kT/h) exp(−barrier/kT), with any zero-point term above, and with no entropy or tunnelling. They are for atoms that already lie as at that end, so the supply of a reactant isn't in them. A barrier under 0.15 eV has none, nor has a path with no top between its ends, or an end that is held or that lies over a dip. The isotope ratio is from the harmonic partition functions of the modes above. An error of 0.1 eV is a factor of 18 at 125 °C, and of 6 at 400 °C.", "forward at 125 °C": {"log10_per_second": {"HSE06": 10.7, "HISS": 9.5}, "spread_in_decades": 1.2, "rate_over_that_with_D_for_every_moving_H": 3.8}, "forward at 400 °C": {"log10_per_second": {"HSE06": 11.9, "HISS": 11.1}, "spread_in_decades": 0.8, "rate_over_that_with_D_for_every_moving_H": 2.3}, "reverse at 125 °C": {"log10_per_second": {"HSE06": -5.0, "HISS": -7.2, "r²SCAN": -4.2}, "spread_in_decades": 3.0, "rate_over_that_with_D_for_every_moving_H": 3.7}, "reverse at 400 °C": {"log10_per_second": {"HSE06": 2.5, "HISS": 1.3, "r²SCAN": 3.0}, "spread_in_decades": 1.7, "rate_over_that_with_D_for_every_moving_H": 2.3}}, "electrons_in_HSE06": {"gap of amorphous In₂O₃, eV": 2.04, "start": {"iao_charges": {"H251": 0.36, "O111": -0.84, "O130": -0.74}}, "top": {"iao_charges": {"H251": 0.35, "O111": -0.81, "O130": -0.81}}, "end": {"iao_charges": {"H251": 0.39, "O111": -0.75, "O130": -0.83}}}, "ends_in_HSE06": {"start": [{"atom": "H251", "bonds_angstrom": {"O130": 0.983, "In12": 2.11}, "bond_angles_degrees": [93.2]}, {"atom": "O111", "bonds_angstrom": {"In12": 2.11, "In51": 2.111, "In15": 2.356}, "bond_angles_degrees": [103.4, 104.1, 109.8]}, {"atom": "O130", "bonds_angstrom": {"H251": 0.983, "In21": 2.199, "In44": 2.215, "In29": 2.408}, "bond_angles_degrees": [79.3, 93.9, 100.0, 109.2, 118.9, 131.6]}], "end": [{"atom": "H251", "bonds_angstrom": {"O111": 0.972}}, {"atom": "O111", "bonds_angstrom": {"H251": 0.972, "In12": 2.169, "In51": 2.183}, "bond_angles_degrees": [94.9, 111.7, 118.3]}, {"atom": "O130", "bonds_angstrom": {"In44": 2.128, "In21": 2.159, "In12": 2.165, "In29": 2.175}, "bond_angles_degrees": [93.8, 98.3, 100.7, 103.6, 119.6, 143.2]}]}, "near_atoms_in_HSE06_angstrom": {"start": {"H251": [0.05, -0.27, 0.4], "O111": [0.24, 1.04, -0.86], "O130": [0.02, -0.66, 1.3], "In12": [-0.06, 1.71, 1.12], "In44": [0.29, -2.48, 0.08], "O87": [2.22, 0.75, 1.12], "O220": [-2.07, 0.92, 1.2], "O96": [1.51, -1.54, -1.41], "In15": [2.54, 0.57, -0.97], "In21": [-2.06, -1.13, 1.82], "In23": [0.31, -0.35, -2.93], "O104": [-1.7, -2.38, 0.04], "In29": [2.05, -0.72, 2.6], "O112": [2.04, -2.38, 1.26], "In51": [0.0, 2.66, -2.2], "O127": [1.82, 1.17, -2.88], "O61": [1.04, 3.48, 0.74], "O109": [-1.09, 1.25, -3.42], "O89": [-1.15, -2.82, 2.93], "In39": [-3.09, 0.12, -3.1], "O113": [-1.73, -0.46, 3.99], "In8": [3.08, -3.01, -0.72], "O226": [-4.07, 1.09, -1.56], "O250": [1.01, -0.58, 4.35], "O239": [0.92, -4.41, -0.47], "In38": [-2.62, -4.28, 3.0], "In2": [2.6, -3.05, -4.52], "O126": [-4.01, -2.71, 4.12], "O216": [2.61, -1.9, -7.1]}, "top, those over 0.1 Å from the start": {"H251": [0.0, 0.0, 0.0], "O111": [0.16, 0.87, -0.84], "O130": [-0.01, -0.58, 1.11], "O104": [-1.7, -2.49, 0.06]}, "end, those over 0.1 Å from the start": {"H251": [-1.31, 1.02, -0.82], "O111": [-0.35, 1.14, -0.94], "O130": [0.08, -0.7, 1.64], "In12": [0.07, 1.41, 1.17], "In44": [0.38, -2.13, 0.08], "O87": [2.23, 0.67, 1.02], "O96": [1.53, -1.34, -1.49], "In15": [2.77, 0.43, -1.0], "In23": [0.32, -0.26, -3.03], "O112": [2.16, -2.38, 1.2], "In51": [0.08, 2.8, -2.3], "O127": [1.82, 1.27, -2.7], "O61": [1.04, 3.31, 0.59], "O109": [-0.96, 1.39, -3.55], "O89": [-1.26, -2.89, 3.02], "In39": [-3.15, 0.07, -3.16], "O113": [-1.68, -0.5, 4.08], "In8": [3.05, -3.22, -0.71], "O226": [-3.91, 1.06, -1.52], "O250": [1.08, -0.61, 4.47], "O239": [0.99, -4.21, -0.52], "In38": [-2.55, -4.45, 2.9], "In2": [2.56, -2.99, -4.71], "O126": [-4.13, -2.58, 4.16], "O216": [2.6, -1.98, -6.9]}}, "run_times": ["r²SCAN relaxation in our DFT code (250 atoms): 114 s on 16 vCPUs (AMD EPYC).", "r²SCAN single point with a search for lower states in our DFT code, 4 runs (250 to 251 atoms): 163 to 478 s each on 32 vCPUs (AMD EPYC, Intel Xeon).", "sketches of the reaction's routes from a model of springs: 4 s on 2 vCPUs (AMD EPYC).", "searches for saddles and their ends with a learned potential, and not DFT (251 atoms): 38 s on one shared H100.", "r²SCAN single point in our DFT code, 2 runs (251 atoms): 80 to 99 s each on 16 vCPUs (AMD EPYC).", "r²SCAN relaxation of a reaction's end in our DFT code, 4 runs (251 atoms): 184 to 292 s each on 16 vCPUs (AMD EPYC).", "r²SCAN elastic band in our DFT code (251 atoms): 694 s on 32 vCPUs (AMD EPYC).", "HSE06 relaxation in our DFT code (250 atoms): 29 s on one H200.", "HSE06 single point with a search for lower states in our DFT code, 4 runs (250 to 251 atoms): 55 to 65 s each on one H200.", "HSE06 relaxation of a reaction's end in our DFT code (251 atoms): 23 s on one H200.", "HSE06 relaxation of a reaction's end in our DFT code (251 atoms): 27 s on one H100.", "HSE06 elastic band in our DFT code (251 atoms): 114 s on one H200.", "HISS single point with a search for lower states in our DFT code, 4 runs (250 to 251 atoms): 79 to 98 s each on one H200.", "r²SCAN displacements of hydrogen in our DFT code, 3 runs (251 atoms): 335 to 477 s each on 16 vCPUs (AMD EPYC)."]}